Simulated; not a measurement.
{"material": "amorphous SiO₂/largely crystalline HfO₂ with an oxide layer of 75% Ca and 25% Ti", "family": "dipole layers between amorphous silica and largely crystalline hafnia", "design": {"dopant": "Ti", "codopant": "Ca", "share": 75}, "added_cations_1e14_per_cm2": {"Ca": 5.44, "Ti": 1.81}, "method": "Learned potentials made this structure. NEP89 quenched the two films, and PET-MAD relaxed them, and then, with every mass set to 25 u, melted the middle of the stack at 5000 K, held it at 3200 K for 4.5 ps, cooled it to 1400 K in 9 ps and then to 100 K, and relaxed it. r²SCAN at 500 eV (PAW, Γ point, dipole correction) then relaxed it for up to 12 steps, towards 0.12 eV/Å. Atoms tagged 0 stayed where the potentials put them, and those tagged 2 moved as one body. The undoped stacks' and crystalline oxides' values were calculated beforehand in the DFT code, with the same PAW files. A threshold shift is the vacuum step of a blank, which is the same stack with a layer of HfO₂, less this stack's.", "check_against_measurements": "This method missed its check: for six elements, differences between mean shifts were 0.32 V off, where 0.25 was allowed and predicting no change gives 0.44. That supports a large change's direction, and not its size. The other quantities are unchecked. No measured shift was compared for Ca. Measured with Ti alone, in other stacks: about +0.25 V for 1 nm of its oxide (Maeng et al., Applied Physics Letters 96, 082905, 2010).", "limits": "There is no silicon channel, gate metal or fixed charge, and the layer was put at the interface by hand. The potentials have no explicit long-range electrostatics. PET-MAD's energies favour large dipoles more than r²SCAN's do, so it probably exaggerates differences between layers. The slab's free faces can set its gap. The melt's height is fixed by an assumed volume for each oxide, which the added thickness mostly repeats.", "note": "This is one small glass. Its step scatters from glass to glass by 0.6 to 1.2 V, depending on the layer, so only the mean of many is a prediction. A state's shares are as the DFT code divides it among the atoms, and another division would give other shares.", "zero_of_the_shifts": "The blank only adds HfO₂ to HfO₂, which should shift nothing, yet its vacuum step lies 0.26 ± 0.05 V from that of the stack with no layer, for an unknown cause. So the zero of these shifts is unsure by about that much, and those from the blank were mostly more negative than the measured ones.", "threshold_shift_of_all_cells_V": {"mean": -0.563, "standard_error": 0.072, "cells": 128, "mean_from_the_stack_with_no_layer": -0.298}, "r2SCAN": {"vacuum_step_hafnia_less_silica_eV": -0.705, "slab_gap_eV": 3.153, "highest_filled_state_shares": {"O": 0.92, "Si": 0.01, "Hf": 0.04, "Ca": 0.02, "Ti": 0.0}, "lowest_empty_state_shares": {"O": 0.22, "Si": 0.02, "Hf": 0.0, "Ca": 0.01, "Ti": 0.75}, "threshold_shift_V": -0.311, "largest_force_left_eV_per_angstrom": 0.099, "dopants": {"Ca": {"effective_coordination_number": 4.39, "oxygen_bond_angstrom": 2.337, "share_of_its_oxygens_on_Si": 0.71, "share_of_its_oxygens_on_Hf": 0.38}, "Ti": {"effective_coordination_number": 4.31, "oxygen_bond_angstrom": 1.866, "share_of_its_oxygens_on_Si": 0.5, "share_of_its_oxygens_on_Hf": 0.38}}, "Si_O_Si_bridges": 40, "oxygens_on_one_Si": 16, "O_O_bonds": 0}, "structure_from_the_learned_potentials": {"cell_angstrom": [10.5, 10.5, 29.0], "elements": "O Si O O O Si Si Si Si O O Si O O O O Si O O O O O O Si O Si O O O O O Si O O O O Si O O Si O O Si O Si Si O O O Si Si Si Si O Si Si O Si O O O Si Si O O O O O O O O O O Hf O O O Hf Hf Hf O O O Hf O O O O Hf Hf Hf Hf O Hf Hf O O O O O Hf Hf O O O Hf Hf Hf O O O O O O O Hf O O O O O O O Hf O O Hf Hf Hf O O Hf O O O O Hf O O O O O O Hf O O O Ca O Ti Ca Ca Ca O O O O Ca O O Ca Ti", "tags": "100111011111110000011000110101110111101010111000010100011101000001110001222211122121211111112122112221212221222211121112211212122111221122112212111111111111111111", "positions_angstrom": [[5.08, 7.987, 16.176], [4.524, 10.298, 5.962], [1.972, 4.996, 6.508], [3.757, 0.324, 9.94], [1.489, 5.409, 10.547], [4.363, 3.429, 12.101], [3.104, 3.962, 7.078], [0.281, 5.765, 11.582], [3.636, 7.172, 16.122], [1.003, 8.518, 10.348], [10.191, 4.593, 12.443], [1.662, 8.314, 11.83], [5.193, 2.374, 11.188], [7.69, 2.626, 10.214], [4.598, 0.019, 7.6], [3.506, 0.895, 5.298], [0.924, 6.164, 6.973], [7.426, 4.479, 6.355], [9.435, 8.549, 8.672], [0.968, 6.97, 12.538], [8.97, 9.28, 13.706], [1.912, 10.171, 6.903], [0.801, 6.593, 8.542], [9.848, 1.529, 6.306], [1.355, 9.466, 12.87], [6.439, 5.746, 12.212], [3.828, 8.836, 5.737], [8.269, 1.079, 12.3], [4.62, 3.964, 6.411], [3.776, 2.67, 13.397], [4.063, 6.173, 10.245], [10.45, 7.586, 9.515], [3.237, 8.404, 8.256], [6.387, 0.299, 10.593], [2.202, 7.994, 16.185], [5.782, 7.205, 11.881], [4.904, 0.788, 11.004], [7.57, 10.186, 7.555], [5.235, 4.689, 12.58], [2.565, 8.672, 6.782], [8.621, 1.18, 14.835], [9.697, 3.078, 6.712], [7.787, 1.109, 10.751], [4.392, 0.29, 12.458], [4.546, 7.561, 10.89], [2.15, 1.126, 6.181], [9.974, 0.565, 7.619], [9.91, 5.659, 6.589], [6.497, 2.114, 6.942], [2.963, 5.012, 10.058], [7.138, 0.727, 6.371], [8.158, 0.135, 13.656], [8.919, 4.444, 7.06], [8.658, 4.427, 8.679], [4.135, 9.626, 8.884], [7.363, 4.107, 9.612], [5.085, 8.652, 9.807], [2.673, 1.133, 16.166], [6.092, 4.233, 8.557], [3.269, 8.161, 11.672], [2.488, 2.455, 7.077], [8.942, 10.105, 8.437], [6.124, 3.7, 7.014], [1.508, 7.546, 6.299], [8.492, 1.073, 5.526], [7.141, 5.094, 10.871], [8.842, 0.256, 9.899], [9.736, 6.619, 10.612], [3.309, 4.565, 8.543], [6.03, 0.002, 5.426], [0.724, 1.404, 5.449], [3.179, 3.8, 11.097], [3.638, 2.742, 21.884], [5.388, 3.859, 22.165], [0.142, 5.269, 21.683], [5.382, 5.23, 23.634], [8.89, 6.641, 19.793], [7.196, 0.192, 19.524], [7.155, 5.579, 19.589], [7.141, 1.276, 23.274], [7.139, 0.019, 21.693], [5.377, 1.313, 19.431], [1.887, 10.48, 23.646], [5.431, 2.963, 18.349], [7.136, 7.993, 21.876], [5.442, 9.388, 20.037], [1.962, 6.672, 19.755], [1.85, 9.397, 20.027], [1.812, 8.092, 18.273], [3.586, 0.121, 19.564], [0.156, 5.555, 19.571], [1.801, 2.859, 18.305], [3.627, 5.27, 21.683], [8.974, 2.967, 18.338], [8.892, 3.858, 22.168], [8.885, 5.232, 23.635], [7.545, 1.484, 17.602], [1.882, 1.444, 19.805], [8.894, 10.48, 23.645], [5.389, 10.48, 23.648], [5.386, 9.11, 22.175], [3.626, 5.462, 19.549], [3.635, 0.018, 21.691], [5.319, 4.154, 20.061], [0.141, 2.743, 21.886], [3.632, 6.521, 23.269], [1.889, 3.86, 22.172], [0.133, 0.3, 19.609], [0.14, 0.02, 21.687], [0.135, 7.994, 21.878], [5.392, 2.423, 23.694], [1.881, 7.673, 23.698], [8.878, 9.39, 19.962], [5.345, 6.648, 19.711], [5.57, 2.837, 16.374], [3.64, 1.273, 23.274], [6.466, 2.405, 14.067], [3.654, 9.142, 18.243], [7.17, 6.84, 17.927], [1.891, 2.422, 23.702], [5.386, 7.67, 23.696], [0.182, 4.141, 18.084], [7.106, 9.363, 18.034], [7.134, 6.523, 23.264], [3.644, 3.926, 18.107], [7.131, 5.269, 21.679], [5.474, 8.099, 18.26], [8.887, 9.111, 22.171], [0.141, 1.271, 23.275], [8.97, 4.142, 20.032], [3.957, 0.769, 15.198], [8.889, 8.034, 18.175], [7.143, 2.744, 21.881], [8.882, 7.672, 23.695], [3.621, 6.051, 15.024], [1.903, 4.145, 19.998], [1.884, 9.111, 22.172], [3.634, 7.993, 21.884], [1.488, 0.263, 15.498], [0.087, 1.622, 17.927], [1.885, 5.231, 23.645], [8.89, 2.423, 23.701], [8.852, 1.452, 19.776], [0.134, 6.524, 23.268], [3.627, 6.629, 17.745], [6.58, 10.252, 14.049], [7.408, 5.884, 13.474], [8.564, 3.887, 13.642], [9.067, 8.331, 16.195], [7.313, 2.252, 15.886], [3.916, 3.978, 15.319], [2.184, 0.869, 13.333], [7.199, 7.926, 14.875], [0.143, 6.89, 18.009], [0.191, 9.443, 18.094], [8.512, 3.492, 16.092], [3.167, 1.14, 17.726], [9.915, 0.1, 16.306], [2.196, 2.702, 16.127], [7.142, 4.026, 18.304], [0.392, 8.178, 14.594], [5.242, 1.078, 13.958]]}, "structure_after_r2SCAN": {"cell_angstrom": [10.5, 10.5, 29.0], "elements": "O Si O O O Si Si Si Si O O Si O O O O Si O O O O O O Si O Si O O O O O Si O O O O Si O O Si O O Si O Si Si O O O Si Si Si Si O Si Si O Si O O O Si Si O O O O O O O O O O Hf O O O Hf Hf Hf O O O Hf O O O O Hf Hf Hf Hf O Hf Hf O O O O O Hf Hf O O O Hf Hf Hf O O O O O O O Hf O O O O O O O Hf O O Hf Hf Hf O O Hf O O O O Hf O O O O O O Hf O O O Ca O Ti Ca Ca Ca O O O O Ca O O Ca Ti", "tags": "100111011111110000011000110101110111101010111000010100011101000001110001222211122121211111112122112221212221222211121112211212122111221122112212111111111111111111", "positions_angstrom": [[5.272, 8.221, 16.248], [4.524, 10.298, 5.962], [1.972, 4.996, 6.508], [3.788, 0.319, 9.959], [1.58, 5.518, 10.584], [4.397, 3.468, 12.091], [3.104, 3.962, 7.078], [0.363, 5.852, 11.621], [3.823, 7.415, 16.191], [1.034, 8.561, 10.332], [10.297, 4.666, 12.475], [1.723, 8.384, 11.809], [5.225, 2.379, 11.218], [7.679, 2.606, 10.162], [4.598, 0.019, 7.6], [3.506, 0.895, 5.298], [0.924, 6.164, 6.973], [7.426, 4.479, 6.355], [9.435, 8.549, 8.672], [1.022, 7.074, 12.563], [9.064, 9.434, 13.755], [1.912, 10.171, 6.903], [0.801, 6.593, 8.542], [9.848, 1.529, 6.306], [1.457, 9.565, 12.832], [6.481, 5.779, 12.212], [3.828, 8.836, 5.737], [8.302, 1.172, 12.303], [4.62, 3.964, 6.411], [3.814, 2.734, 13.399], [4.154, 6.175, 10.209], [10.476, 7.611, 9.521], [3.237, 8.404, 8.256], [6.408, 0.287, 10.655], [2.406, 8.274, 16.245], [5.849, 7.235, 11.836], [4.924, 0.788, 11.039], [7.57, 10.186, 7.555], [5.246, 4.745, 12.578], [2.565, 8.672, 6.782], [8.655, 1.341, 14.85], [9.697, 3.078, 6.712], [7.801, 1.116, 10.759], [4.405, 0.322, 12.497], [4.606, 7.575, 10.854], [2.15, 1.126, 6.181], [9.974, 0.565, 7.619], [9.91, 5.659, 6.589], [6.497, 2.114, 6.942], [3.016, 5.049, 10.056], [7.138, 0.727, 6.371], [8.212, 0.265, 13.69], [8.919, 4.444, 7.06], [8.658, 4.427, 8.679], [4.135, 9.626, 8.884], [7.363, 4.103, 9.607], [5.13, 8.657, 9.756], [2.725, 1.353, 16.188], [6.092, 4.233, 8.557], [3.321, 8.177, 11.62], [2.488, 2.455, 7.077], [8.942, 10.105, 8.437], [6.124, 3.7, 7.014], [1.508, 7.546, 6.299], [8.492, 1.073, 5.526], [7.174, 5.069, 10.888], [8.847, 0.252, 9.905], [9.788, 6.658, 10.645], [3.309, 4.565, 8.543], [6.03, 0.002, 5.426], [0.724, 1.404, 5.449], [3.218, 3.815, 11.075], [3.816, 3.07, 21.944], [5.566, 4.187, 22.225], [0.319, 5.597, 21.744], [5.559, 5.558, 23.694], [9.081, 6.947, 19.863], [7.347, 0.491, 19.585], [7.34, 5.889, 19.656], [7.319, 1.604, 23.335], [7.316, 0.347, 21.753], [5.497, 1.611, 19.425], [2.065, 10.808, 23.707], [5.636, 3.29, 18.405], [7.313, 8.321, 21.936], [5.638, 9.703, 20.097], [2.151, 6.978, 19.816], [2.008, 9.707, 20.075], [1.989, 8.382, 18.335], [3.738, 0.41, 19.616], [0.344, 5.838, 19.626], [1.959, 3.129, 18.348], [3.804, 5.598, 21.744], [9.131, 3.263, 18.389], [9.07, 4.186, 22.228], [9.063, 5.561, 23.695], [7.634, 1.794, 17.676], [2.039, 1.767, 19.884], [9.071, 10.808, 23.705], [5.566, 10.809, 23.708], [5.564, 9.439, 22.235], [3.797, 5.746, 19.604], [3.813, 0.346, 21.751], [5.522, 4.463, 20.112], [0.318, 3.071, 21.946], [3.81, 6.849, 23.329], [2.066, 4.188, 22.232], [0.297, 0.601, 19.664], [0.318, 0.348, 21.747], [0.312, 8.322, 21.939], [5.57, 2.751, 23.755], [2.058, 8.001, 23.759], [9.053, 9.707, 20.024], [5.518, 6.952, 19.77], [5.712, 3.194, 16.421], [3.817, 1.602, 23.335], [6.472, 2.5, 14.119], [3.848, 9.386, 18.347], [7.363, 7.136, 17.993], [2.069, 2.751, 23.762], [5.564, 7.998, 23.757], [0.341, 4.418, 18.128], [7.302, 9.668, 18.087], [7.311, 6.851, 23.324], [3.811, 4.156, 18.19], [7.309, 5.597, 21.74], [5.672, 8.39, 18.326], [9.064, 9.439, 22.231], [0.318, 1.6, 23.335], [9.146, 4.445, 20.081], [4.048, 0.935, 15.288], [9.082, 8.323, 18.256], [7.32, 3.072, 21.941], [9.06, 8.001, 23.756], [3.8, 6.291, 15.092], [2.063, 4.454, 20.047], [2.062, 9.439, 22.232], [3.812, 8.322, 21.945], [1.53, 0.526, 15.463], [0.22, 1.898, 17.969], [2.063, 5.559, 23.706], [9.067, 2.752, 23.762], [8.997, 1.764, 19.822], [0.312, 6.853, 23.329], [3.796, 6.873, 17.801], [6.645, 10.344, 14.063], [7.453, 5.918, 13.468], [8.641, 3.97, 13.632], [9.238, 8.583, 16.257], [7.388, 2.477, 15.937], [4.052, 4.187, 15.254], [2.246, 0.976, 13.32], [7.364, 8.072, 14.966], [0.331, 7.17, 18.067], [0.354, 9.73, 18.146], [8.622, 3.695, 16.066], [3.121, 1.271, 17.761], [9.99, 0.373, 16.377], [2.347, 2.944, 16.166], [7.341, 4.361, 18.336], [0.562, 8.424, 14.667], [5.289, 1.16, 13.984]]}, "run_times": ["melt and quench of 2 cells with the learned potential PET-MAD, 64 runs (162 atoms): 3,599 to 6,695 s each on 4 vCPUs (AMD EPYC, Intel Xeon).", "r²SCAN relaxation, 128 runs (162 atoms): 122 to 796 s each on 16 vCPUs (AMD EPYC, Intel Xeon).", "HSE06 single point, 4 runs (162 atoms): 448 to 781 s each on 16 vCPUs (AMD EPYC, Intel Xeon)."]}